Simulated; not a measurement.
{"formula": "Cs8Au3I4", "space_group": "C2/m", "property": "magnetic ground state among collinear orders", "method": {"name": "r²SCAN+rVV10", "program": "dft", "known_error": "On insulators without a U in our tests, it told rightly whether a magnet has a net moment or is an antiferromagnet in 124 of 135, missed measured ordered moments by 0.4 μB on average, and gave an order to 9 of 22 that really have none. Its competing phases and elements may have used any of our builds. Put on one zero, their energies agreed within 0.13 meV per atom in nine of ten, but about one magnetic run in fifty ended in another state."}, "notes": ["The moments are spins alone, and a site's is that within a sphere whose radius is about 0.4 of its atom's shortest bond.", "A label such as Cs2 counts that element's sites, in the structure's order.", "The values leave out spin–orbit coupling."], "caution": "Some of these results are doubtful; see the notes after them.", "values": {"magnetic_order": "antiferromagnetic", "kind_of_order_is_decided_in_this_method": true, "net_moment_μB_per_formula_unit": 0.0, "site_moments_μB": {"Cs2": [0.02, -0.02], "Cs3": [0.01, -0.01], "Cs4": [0.02, -0.02]}, "list_of_orders": [{"order": "the ground state's order (spins opposed in all of the Cs3–Cs4 pairs at 5.20 Å, all of the Cs2–Cs3 pairs at 5.36 Å, none of the bridged Cs2–Cs2 pairs at 7.47 Å and none of the Cs4–Cs4 pairs at 7.47 Å)", "energy_meV_per_magnetic_atom": -3.5}, {"order": "spins opposed in all of the Cs3–Cs4 pairs at 5.20 Å, none of the Cs2–Cs3 pairs at 5.36 Å, all of the bridged Cs2–Cs2 pairs at 7.47 Å and all of the Cs4–Cs4 pairs at 7.47 Å", "energy_meV_per_magnetic_atom": -2.0}, {"order": "spins opposed in none of the Cs3–Cs4 pairs at 5.20 Å, half of the Cs2–Cs3 pairs at 5.36 Å, half of the bridged Cs2–Cs2 pairs at 7.47 Å and half of the Cs4–Cs4 pairs at 7.47 Å", "energy_meV_per_magnetic_atom": -0.9}, {"order": "parallel spins", "energy_meV_per_magnetic_atom": 0}]}, "structure": {"cell": {"a": 14.95, "b": 14.935, "c": 10.498, "beta": 134.66}, "sites": [["Cs", "4g", 0, 0.243, 0], ["Cs", "4h", 0, 0.2459, 0.5], ["Cs", "4i", 0.2414, 0, 0.489], ["Cs", "4i", 0.2391, 0, 0.991], ["Au", "2a", 0, 0, 0], ["Au", "4f", 0.25, 0.25, 0.5], ["I", "2b", 0, 0.5, 0], ["I", "2d", 0, 0.5, 0.5], ["I", "4e", 0.25, 0.25, 0]], "relaxed_in": "r²SCAN+rVV10", "starting_structure": "a calculated one from the Alexandria database"}, "ground_state": {"method": "r²SCAN+rVV10", "program": "dft", "energy_above_hull_meV_per_atom": 91}, "notes_on_the_results": {"notes": ["By their coarse meshes of k-points, the list's energies can be several meV off.", "Spins are parallel out to 5.11 Å, and opposed in all of the Cs3–Cs4 pairs at 5.20 Å and in none of the Cs2–Cs3 pairs at 5.21 Å. Each spin is spread over several atoms or lies between them. The spin density's absolute value adds up to 0.94 μB per formula unit, and the moments within atomic spheres, without their signs, to 0.10. The state that counts as parallel spins has a net moment of 1.00 μB per formula unit.", "This is the lowest state found from 21 collinear starts. The list's distances and energies, per magnetic atom, are from rougher runs with fewer k-points, on the structure relaxed from parallel spins. With the full k-points, and relaxed only where that promised a gain, this state lies 1.4 meV per magnetic atom below parallel spins. Relaxing this order promised next to no gain, so its structure is the one to which the parallel start relaxed. Most of the moment lies outside the spheres of the atoms that count as magnetic, so these energies aren't couplings between those atoms' spins. The list leaves out the starts that lost their opposed spins, or that were compared only on other k-points, and some higher states. On the structure relaxed from parallel spins, this order lies 1.4 meV per magnetic atom below them with the full k-points, and 1.4 below them with a finer mesh. The atoms that count as magnetic here are 3/4 of the Cs.", "The ground state's band edges weren't searched for again with spin–orbit coupling, so its gap with that may be too wide."]}}